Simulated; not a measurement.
{"formula": "Fe6IrGe", "space_group": "P4/mmm", "property": "magnetic moments under pressure", "method": {"name": "r²SCAN, from cells of slightly less and more volume with the shape and atoms relaxed, at 0 K", "program": "dft", "known_error": "In our tests of r²SCAN on three strongly magnetic metals, the net moment's fall with pressure was within 12% of the measured one in two of them, but three times too small in YFe₂, and in 29 crystals whose d ln m/d ln V was 1 or more, another meta-GGA found no magnetic order in half, and typically differed by a factor of two in the rest."}, "notes": ["The values leave out spin–orbit coupling.", "The remaining notes are on the crystal's structure and ground state.", "r²SCAN puts the magnetic metals Cr, Fe and Co too low in energy beside many of their compounds, so one that has been made can seem unstable, most of all where that element is among its competing phases.", "The magnetic orders were compared without spin–orbit coupling, which is strong on Ir, and can change which is lowest.", "r²SCAN can give a metal moments that are too large, or that the real one lacks, and can choose the wrong order."], "values": {"log_moment_slope_with_log_volume": 0.65, "hydrostatic_bulk_modulus_GPa": 166}, "structure": {"cell": {"a": 4.152, "c": 5.831}, "sites": [["Fe", "1a", 0, 0, 0], ["Fe", "1d", 0.5, 0.5, 0.5], ["Fe", "4i", 0, 0.5, 0.2507], ["Ir", "1b", 0, 0, 0.5], ["Ge", "1c", 0.5, 0.5, 0]], "relaxed_in": "r²SCAN", "starting_structure": "a calculated one from the Open Quantum Materials Database"}, "ground_state": {"method": "r²SCAN", "program": "dft", "energy_above_hull_meV_per_atom": 50, "magnetic_order": "ferromagnetic"}, "notes_on_the_results": {"notes": ["With 2% less and more volume (steps of 0.02 in ln V), and the shape and atoms relaxed, in the same magnetic order, the pressure changes by +3.44 and −3.19 GPa, which is a bulk modulus of 166 GPa. Each 1% of volume changes a by 0.37% and c by 0.26%.", "The integral of the spin density's size, which is 2.38 μB per atom, changes by −1.36% when squeezed and by +1.25% when stretched, so d ln m/d ln V is 0.65. The net moment changes by −0.235 and +0.211 μB per formula unit."]}, "run_times": {"this_property": ["r²SCAN relaxation in a fixed cell, 7 runs (8 atoms, 864 k-points, spin-polarised): from 10 s (1 step) to 23 s (3 steps) on 16 vCPUs (AMD EPYC), summing to 1.8 min."]}}